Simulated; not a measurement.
{"formula": "Zr2MoCu", "space_group": "Fm-3m", "property": "orbital make-up of the electronic states", "method": {"name": "r²SCAN, with Löwdin's projections of the states", "program": "our DFT code", "known_error": "In our tests on 61 crystals, our DFT code and VASP agreed within 0.05 eV on a centre and 1 point on a share nine times in ten, but another choice of orbitals often changes a share by 10 to 60% of itself, and typically moves a centre by 0.1 eV, or by 0.3 for an early metal's d and 0.7 for a metal's p."}, "notes": ["Our DFT code projects the states on free atoms' orbitals, made orthogonal by Löwdin's method, and our own script averages over energy, so counts and shares are approximate.", "A shell's centre is the mean energy of the middle 80% of its filled states, over all its element's atoms, and its marks are the means around their 10% and 90% points. Its count includes its share of the bonds, so a formally empty shell has one too.", "Energies are from the Fermi level, and states are counted down to −12 eV, or −17 for Zr 4d and Mo 4d. A shell may have gaps between its marks, so its centre is a mean and needn't be a level. Weight in a distant band can pull a mark far out, and the centre too.", "Densities of states are of both spins, and are converged to about 5%, except beside narrow peaks and in dips. Those at the Fermi level are averaged over about 0.1 eV, so beside a steep edge they take in its tail.", "The rest of the states lies in shells that aren't named, such as most elements' outer s, or in no orbital, as between the atoms. Most metals' empty p shells aren't projected on, so their neighbours' counts and shares take in part of that weight."], "structure": {"cell": {"a": 6.595}, "sites": [["Zr", "8c", 0.25, 0.25, 0.25], ["Mo", "4a", 0, 0, 0], ["Cu", "4b", 0.5, 0.5, 0.5]], "relaxed_in": "r²SCAN", "starting_structure": "a calculated one from the Alexandria database"}, "values": {"filled_shells": {"Zr 4d": {"electrons_per_atom": 3.1, "centre_eV": -2.0, "lower_mark_eV": -4.0, "upper_mark_eV": -0.6}, "Mo 4d": {"electrons_per_atom": 5.6, "centre_eV": -1.54, "lower_mark_eV": -3.4, "upper_mark_eV": -0.6}, "Cu 3d": {"electrons_per_atom": 9.6, "centre_eV": -3.44, "lower_mark_eV": -3.8, "upper_mark_eV": -2.3}}, "states_at_the_fermi_level_per_eV_per_atom": 0.69, "mean_states_per_eV_per_atom_in_ranges_from_the_fermi_level": {"−1.5 to 0 eV": 1.25, "−0.3 to 0 eV": 0.51, "0 to 0.3 eV": 0.88, "0 to 1.5 eV": 0.68}, "shares_at_the_fermi_level_percent": {"Zr 4d": 53, "Mo 4d": 22, "Cu 3d": 6, "the rest": 19}, "states_at_the_fermi_level_per_eV_per_atom_of_its_element": {"Zr 4d": 0.73, "Mo 4d": 0.6, "Cu 3d": 0.16}}, "ground_state": {"method": "r²SCAN", "program": "our DFT code", "energy_above_hull_meV_per_atom": 79, "magnetic_order": "none"}, "notes_on_the_results": {"notes": ["Within 1.5 eV of the Fermi level the density of states, per eV and atom and averaged over about 0.1 eV, is highest (3.01) at −1.30 eV. It stays above half of that from −1.53 to −1.07 eV, which reaches beyond those 1.5 eV. Within 1.5 eV of the Fermi level it is lowest (0.15) at +1.15 eV."]}, "run_times": {"this_property": ["Our DFT code, r²SCAN single point with density of states (4 atoms, 9×9×9 k-mesh, 17×17×17 k-mesh for the density of states): 19 s on 4 vCPUs (Intel Xeon)."]}}